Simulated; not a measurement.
{"formula": "Co2Pd2Pt", "space_group": "Immm", "property": "electric field gradients and quadrupole couplings", "method": {"name": "r²SCAN", "program": "our DFT code", "known_error": "These runs use our DFT code's usual PAW data, as the ground state did."}, "notes": ["The gradients are for atoms at rest. Vzz is the tensor's principal value of largest size. A coupling is the size of eQVzz/h, for the isotope's tabulated quadrupole moment Q (Stone, IAEA, INDC(NDS)-0833, 2021).", "Spin–orbit coupling is left out, which can move the gradients at and beside Pt. In our tests it moved some heavy elements' by next to nothing, and Bi's in Bi₂Se₃ by over half.", "We haven't compared a gradient at Pt with measurement, so the known error doesn't cover it.", "The gradients are those of the magnetic state, whose order, uneven filling of the orbitals or slight distortion can give a site a gradient or an asymmetry that the structure's symmetry forbids. Where it makes a site's atoms differ, the largest is given. An NQR line leaves out the hyperfine field of that order, which would split it.", "The remaining notes are on the crystal's structure and ground state.", "r²SCAN puts the magnetic metals Cr, Fe and Co too low in energy beside many of their compounds, so one that has been made can seem unstable, most of all where that element is among its competing phases.", "r²SCAN can give a metal moments that are too large, or that the real one lacks, and can choose the wrong order."], "caution": "Some of these results are doubtful; see the notes after them.", "values": {"sites": {"Co": {"Vzz_1e21_V_per_m2": -4.81, "asymmetry": 0.11, "isotope": "59Co", "quadrupole_coupling_size_MHz": 48.9, "highest_NQR_line_MHz": 10.5}, "Pd": {"Vzz_1e21_V_per_m2": 1.86, "asymmetry": 0.66, "isotope": "105Pd", "quadrupole_coupling_size_MHz": 29.6, "highest_NQR_line_MHz": 8.28}, "Pt": {"Vzz_1e21_V_per_m2": -6.55, "asymmetry": 0.76, "Vzz_axis": "along a (towards a neighbouring Pt)"}}}, "structure": {"cell": {"a": 2.691, "b": 3.756, "c": 13.517}, "sites": [["Co", "4i", 0, 0, 0.4035], ["Pd", "4i", 0, 0, 0.1965], ["Pt", "2a", 0, 0, 0]], "relaxed_in": "r²SCAN", "starting_structure": "a calculated one from the Alexandria database"}, "ground_state": {"method": "r²SCAN", "program": "our DFT code", "energy_above_hull_meV_per_atom": 38, "magnetic_order": "ferromagnetic"}, "notes_on_the_results": {"notes": ["By Löwdin's projections in our DFT code, Pt's d orbitals hold 9.05 electrons, and dxy + dx²−y² − (dxz + dyz)/2 − dz² is +0.03, with z along the axis of Vzz. These counts move charge from anions to cations, so they compare only between sites with like neighbours, and to about 0.03 electron. A positive imbalance makes Vzz more positive, but uneven p orbitals, which aren't counted, often outweigh it.", "The gradient at Pd and Pt is what is left of large parts that cancel. In our repeats of gradients over 0.3 × 10²¹ V/m² that passed our other checks, our DFT code's and VASP's sizes differed by over a quarter at 3 of 36 sites of Pd.", "At Co and Pd, a coarser mesh of k-points may change the gradient by up to a quarter, or by 0.04 × 10²¹ V/m² where it is small."]}, "run_times": {"this_property": ["Our DFT code, r²SCAN single point with electric field gradients (5 atoms, 5,400 k-points, spin-polarised): 1.8 min on 16 vCPUs (Intel Xeon).", "Our DFT code, r²SCAN single point with electric field gradients on a coarser k-mesh as a check (5 atoms, 3,125 k-points, spin-polarised): 4.3 min on 4 vCPUs (Intel Xeon).", "Our DFT code, r²SCAN single point (5 atoms, 1,280 k-points, spin-polarised): 1.7 min on 4 vCPUs (AMD EPYC).", "Together these used 53 vCPU-minutes."]}}